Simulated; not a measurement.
{"title": "On bare MgO(100), one Mg atom takes 2 tfac", "sort": "removal by an acid", "process": "A model of a step in thermal atomic layer etching. Materials and reagents are varied systematically, so this pair needn't be a known or workable etch.", "surface": "bare MgO(100). The reacting atom is one of the top Mg atoms, chosen for its low coordination. It starts with 5 O as neighbours.", "notation": "Each energy is that of its equation's right side less the left, so it's negative where energy is released. What isn't in square brackets is a gas. tfac is trifluoroacetylacetonate.", "series": [{"series": "On oxides, a metal atom takes 2 tfac", "what_changes": "the surface", "here": "bare MgO(100)"}, {"series": "On the (100) face of a rock-salt oxide, a metal atom takes 2 tfac", "what_changes": "the compound", "here": "MgO"}, {"series": "On bare MgO(100), one Mg atom takes 2 of an anionic ligand", "what_changes": "the ligand", "here": "tfac"}, {"series": "On bare MgO(100), one Mg atom takes one tfac after another", "what_changes": "their number", "here": 2}, {"series": "On oxides, a metal atom takes as many tfac as its valence", "what_changes": "the surface", "here": "bare MgO(100)"}], "method": {"slab": "The slab was cut from the bulk crystal, with 3 planes, of which the lowest is held. Its back is bare and relaxed. For this record DFT relaxed all but the 32 held atoms of the slab's 96 (Mg₄₈O₄₈), in a periodic cell of 11.87 by 11.87 Å at 90° (1.41 nm²) that is 25 Å high.", "dft": "Plane-wave PAW DFT in our DFT code, with a cutoff of 570 eV (around which the plane waves fade out), the Γ point alone, Gaussian smearing of 0.02 eV and a dipole correction. Each gas is one molecule in a box, at the same cutoff. Structures were converged on r²SCAN+rVV10's own forces, to 0.03 eV/Å unless a doubt says otherwise, by our optimiser, in which a learned potential only chooses the next point. Each energy is then a single point with a search for lower electronic states, magnetic ones included. The values in HSE06-D3(BJ), rev-vdW-DF2, RPBE and ωB97M-V are such single points on r²SCAN+rVV10's structures, and not those methods' own minima or saddles. RPBE has no dispersion term, so can put a state that dispersion binds, as it does a large adsorbed molecule, far too high.", "search": "Each changed surface was searched with the potential PET-MAD-S 1.6, learned from r²SCAN without spin, with D3(BJ) added, in 432 to 528 relaxations from random starts, short hot dynamics, ligands placed anew, hops of anions and hops of protons. Only forms in which every ligand is whole and bonded to the reacting atom, and no other metal atom has moved by over 1.6 Å, were counted. Those counts include a deeper search, from new starts and with more moves of anions, for the surface with 1 tfac on its Mg atom and 1 H on its O atoms, the surface with 2 tfac on its Mg atom and 2 H on its O atoms and the surface without its Mg atom and with 2 H in its place. The vacancy was also searched without the limit on moves, which gained 0.1 eV at most. Molecules' shapes and spins were searched with the learned potential OrbMol-v2. DFT relaxed the lowest one or few of each, and its own lowest is given. A lower form may exist.", "crystal": "The bulk crystal is MgO in the space group Fm-3m, relaxed in r²SCAN+rVV10, with a 8×8×8 mesh of k-points."}, "known_errors": ["This sort missed our check against whether acetylacetone etches oxide powders continuously, a little or not at all, which tests only an order. Over 9 cases, the energy of an atom's whole removal from one flat face in r²SCAN+rVV10 put 7 of 20 like pairs (35%) in the measured order, where the mark was 75% and chance gives 50%. So these energies alone don't tell which oxides an acid etches. No other acid was tested. Split afterwards, 4 of 6 pairs of one valence were right, but only 3 of the other 14. The likely reason is that these energies lack the entropy of the gas that is used up, and so favour a metal that takes more ligands.", "A search with twice the effort and another seed led DFT to a form of one of the changed surfaces over 0.1 eV lower in 11 of 46 repeated cases (by up to 1.33 eV). Those repeats were made without any deeper search. On halides, slabs with 1.5 to 2.1 times the atoms changed 12 cases' energies by 0.076 eV on average (2.1% of their mean size), and by at most 0.22. VASP, on the same structures and where it found the same total moments, changed 26 cases' energies by 0.035 eV on average (1.3% of their mean size), and by at most 0.18. A finer k-mesh changed 24 cases' energies by 0.007 eV on average (0.2% of their mean size), and by at most 0.08.", "With two or more ligands on the atom, one search alone can miss a far lower form. ", "Molecules and crystals passed our check of the changes between like cases, against measured or tabulated enthalpies, which include the vibrations that these energies lack. r²SCAN+rVV10's mean errors, with their shares of the enthalpies' mean size, were 0.17 eV (5%) for 19 sublimations of halides, 0.10 eV (9%) for 13 gaseous dimers and adducts, 0.31 eV (33%) for 9 gas reactions that each exchange two to four F for Cl (half of it from InF₃ alone) and 0.33 eV (35%) for 4 reactions that form gaseous acetylacetonates. In the first two groups its values mostly lie above the enthalpies. On r²SCAN+rVV10's structures the four shares were 4, 8, 50 and 52% in HSE06-D3(BJ); 11, 10, 39 and 46% in rev-vdW-DF2; 43, 42, 41 and 53% in RPBE; 4, 5, 35 and 24% in ωB97M-V.", "Energies are electronic ones, extrapolated to no smearing, with no zero-point, thermal or entropy terms and no spin–orbit coupling. They hold for this slab and coverage, and the slab's size wasn't varied for this case.", "These are differences between minima. No barrier was calculated, nor any decomposition of the ligands, and each gas is the one written molecule, though some would condense or form larger ones."], "doubts": ["Some of these results are doubtful; see the notes after them."], "values": [{"quantity": "energy to take up the last ligand from its acid", "definition": "[the surface with 1 tfac on its Mg atom and 1 H on its O atoms] + Htfac → [the surface with 2 tfac on its Mg atom and 2 H on its O atoms]", "eV": {"r²SCAN+rVV10": -1.35, "HSE06-D3(BJ)": -1.37, "rev-vdW-DF2": -1.12, "RPBE": -0.29, "ωB97M-V": -1.39}, "agreement": "The 4 methods with dispersion agree on the sign, and span 0.27 eV, or 20% of r²SCAN+rVV10's value. RPBE, without dispersion, has the same sign as r²SCAN+rVV10."}, {"quantity": "energy for the atom to leave with its ligands", "definition": "[the surface with 2 tfac on its Mg atom and 2 H on its O atoms] → [the surface without its Mg atom and with 2 H in its place] + Mg(tfac)₂", "eV": {"r²SCAN+rVV10": 2.92, "HSE06-D3(BJ)": 3.26, "rev-vdW-DF2": 2.33, "RPBE": 0.2, "ωB97M-V": 2.95}, "agreement": "The 4 methods with dispersion agree on the sign, and span 0.93 eV, or 32% of r²SCAN+rVV10's value. RPBE, without dispersion, has the same sign as r²SCAN+rVV10."}, {"quantity": "energy of the whole removal from this site", "definition": "[the starting surface] + 2 Htfac → [the surface without its Mg atom and with 2 H in its place] + Mg(tfac)₂", "eV": {"r²SCAN+rVV10": -0.21, "HSE06-D3(BJ)": 0.07, "rev-vdW-DF2": -0.13, "RPBE": -0.15, "ωB97M-V": -0.25}, "agreement": "The 4 methods with dispersion disagree on the sign, and span 0.32 eV, or 152% of r²SCAN+rVV10's value. RPBE, without dispersion, has the same sign as r²SCAN+rVV10."}, {"quantity": "energy of the whole removal from the bulk crystal", "definition": "[one Mg atom's share of the bulk crystal] + 2 Htfac → Mg(tfac)₂ + H₂O", "eV": {"r²SCAN+rVV10": 0.24, "HSE06-D3(BJ)": 0.43, "rev-vdW-DF2": 0.13, "RPBE": -0.36, "ωB97M-V": 0.14}, "agreement": "The 4 methods with dispersion agree on the sign, and span 0.30 eV, or 125% of r²SCAN+rVV10's value. RPBE, without dispersion, has the opposite sign to r²SCAN+rVV10."}], "notes": ["In the search for the surface with 2 tfac on its Mg atom and 2 H on its O atoms, the learned potential met a form 0.62 eV below its own lowest, in which a ligand broke up or bonded to another atom than a metal's, and which DFT didn't calculate. That form was passed over, so the state may be metastable."], "states": {"about": "All of these are r²SCAN+rVV10's, unless a key names another method. An atom's number is its place in the cell, and a bonded neighbour is any atom within about 1.3 times the sum of the covalent radii. A slab's gap and edges are those of the whole thin slab at its k-points, surface states and underside included, so they aren't the material's own. Where a molecule has no bound empty level, its LUMO is a state of its box. The dipole is the whole cell's, and is positive where its positive end is on top. Numbers differ from state to state. Positions are those of the reacting atom, its ligands and their bonded neighbours, or of the atoms around a vacancy, with the vacuum along +z.", "each": [{"state": "the starting surface", "formula": "Mg₄₈O₄₈", "bonded_neighbours_Å": {"Mg74": "O58 2.08, O90 2.10, O89 2.10, O85 2.10, O86 2.10"}, "bonds_that_tie_it_to_the_surface_Å": {"Mg74": [2.08, 2.1, 2.1, 2.1, 2.1]}, "bader_charges_e": {"Mg74": 1.74}, "gap_eV": {"r²SCAN+rVV10": 4.09, "HSE06-D3(BJ)": 4.89}, "band_edges_from_the_vacuum_eV": {"r²SCAN+rVV10": {"highest_filled": -5.45, "lowest_empty": -1.36}, "HSE06-D3(BJ)": {"highest_filled": -6.1, "lowest_empty": -1.22}}, "dipole_e_Å": 0.0, "positions_Å": "O58 5.91 2.96 8.12; Mg74 5.91 2.96 10.20; O85 4.43 1.48 10.24; O86 4.43 4.44 10.24; O89 7.40 1.48 10.24; O90 7.40 4.44 10.24"}, {"state": "the surface with 1 tfac on its Mg atom and 1 H on its O atoms", "formula": "Mg₄₈C₅H₅O₅₀F₃", "other_starts_relaxed_by_dft_lie_higher_by_eV": [0.08, 0.08], "bonded_neighbours_Å": {"Mg74": "O85 2.03, O86 2.11, O89 2.14, O98 2.16, O90 2.17, O58 2.20", "H97": "O90 0.99"}, "bonds_that_tie_it_to_the_surface_Å": {"Mg74": [2.03, 2.11, 2.14, 2.17, 2.2]}, "ligands'_bonds_to_metal_atoms_Å": ["tfac: O98–Mg74 2.16, O107–Mg79 2.23"], "rise_from_its_starting_place_Å": 0.14, "bader_charges_e": {"Mg74": 1.76, "O98": -1.27, "O107": -1.29, "sum over the ligands": -0.98}, "gap_eV": {"r²SCAN+rVV10": 3.15, "HSE06-D3(BJ)": 4.24}, "dipole_e_Å": -0.19}, {"state": "the surface with 2 tfac on its Mg atom and 2 H on its O atoms", "formula": "Mg₄₈C₁₀H₁₀O₅₂F₆", "other_starts_relaxed_by_dft_lie_higher_by_eV": [0.0, 0.01, 0.05, 0.05], "bonded_neighbours_Å": {"Mg74": "O89 2.01, O85 2.02, O97 2.04, O112 2.10, O121 2.11", "H111": "O90 0.97", "H126": "O86 0.97"}, "bonds_that_tie_it_to_the_surface_Å": {"Mg74": [2.01, 2.02]}, "ligands'_bonds_to_metal_atoms_Å": ["tfac: O97–Mg74 2.04, O106–Mg75 2.06", "tfac: O112–Mg73 2.19, O112–Mg74 2.10, O121–Mg74 2.11"], "rise_from_its_starting_place_Å": 1.12, "bader_charges_e": {"Mg74": 1.76, "O97": -1.31, "O106": -1.31, "O112": -1.31, "O121": -1.31, "sum over the ligands": -1.89}, "gap_eV": {"r²SCAN+rVV10": 2.68, "HSE06-D3(BJ)": 3.77}, "band_edges_from_the_vacuum_eV": {"r²SCAN+rVV10": {"highest_filled": -5.45, "lowest_empty": -2.77}, "HSE06-D3(BJ)": {"highest_filled": -6.15, "lowest_empty": -2.37}}, "dipole_e_Å": 0.0, "positions_Å": "Mg73 5.90 -0.14 10.19; Mg74 5.95 2.19 11.32; Mg75 5.92 6.08 10.32; O85 4.41 1.43 10.26; O86 4.31 4.56 10.31; O89 7.43 1.42 10.21; O90 7.51 4.54 10.38; O97 4.66 3.15 12.57; C98 4.66 3.51 13.79; C99 4.00 2.49 14.72; F100 3.77 2.96 15.96; F101 2.82 2.08 14.22; F102 4.79 1.40 14.84; C103 5.18 4.66 14.34; C104 5.85 5.66 13.58; C105 6.46 6.82 14.32; O106 5.91 5.64 12.33; H107 5.12 4.79 15.41; H108 6.84 6.52 15.30; H109 5.70 7.58 14.48; H110 7.25 7.26 13.71; H111 7.35 4.40 11.32; O112 6.04 0.34 12.32; C113 7.03 -0.06 12.98; C114 7.01 -1.55 13.38; F115 6.77 -1.67 14.70; F116 6.05 -2.23 12.75; F117 8.18 -2.17 13.14; C118 8.13 0.67 13.42; C119 8.31 2.06 13.23; C120 9.52 2.72 13.82; O121 7.51 2.80 12.59; H122 8.89 0.14 13.99; H123 10.01 3.32 13.05; H124 10.23 2.01 14.25; H125 9.19 3.41 14.60; H126 4.57 4.33 11.22"}, {"state": "Htfac", "formula": "C₅H₅O₂F₃", "bonded_neighbours_Å": {"H1": "O11 1.02"}, "bader_charges_e": {"H1": 0.65, "O11": -1.19}}, {"state": "the surface without its Mg atom and with 2 H in its place", "formula": "Mg₄₇H₂O₄₈", "other_starts_relaxed_by_dft_lie_higher_by_eV": [0.28], "bonded_neighbours_Å": {"H96": "O84 0.97", "H97": "O89 0.97", "O89": "H97 0.97, Mg78 2.12, Mg42 2.19, Mg74 2.20, Mg77 2.20", "O84": "H96 0.97, Mg69 2.12, Mg37 2.19, Mg70 2.20, Mg73 2.20", "O58": "Mg10 2.01, Mg42 2.04, Mg37 2.04, Mg38 2.06, Mg41 2.06", "O88": "Mg76 2.01, Mg73 2.05, Mg77 2.05, Mg41 2.10", "O85": "Mg71 2.01, Mg70 2.05, Mg74 2.05, Mg38 2.10"}, "gap_eV": {"r²SCAN+rVV10": 3.96, "HSE06-D3(BJ)": 4.78}, "dipole_e_Å": 0.04, "positions_Å": "O58 5.91 2.96 8.05; O84 4.41 1.46 10.28; O85 4.33 4.55 10.27; O88 7.50 1.37 10.27; O89 7.42 4.46 10.28; H96 5.07 2.12 10.54; H97 6.75 3.80 10.54"}, {"state": "Mg(tfac)₂", "formula": "MgC₁₀H₈O₄F₆", "bonded_neighbours_Å": {"Mg1": "O25 1.94, O11 1.94, O2 1.94, O16 1.94"}, "bader_charges_e": {"Mg1": 1.77, "O2": -1.29, "O11": -1.31, "O16": -1.29, "O25": -1.31}, "homo_lumo_gap_eV": {"r²SCAN+rVV10": 3.62, "HSE06-D3(BJ)": 4.45}, "positions_Å": "Mg1 10.80 8.77 10.39; O2 12.49 7.86 10.63; C3 13.53 8.40 11.10; C4 14.73 7.43 11.19; F5 14.42 6.38 11.95; F6 15.04 6.98 9.97; F7 15.83 8.00 11.70; C8 13.70 9.71 11.54; C9 12.66 10.67 11.51; C10 12.94 12.05 12.00; O11 11.49 10.43 11.09; H12 14.66 10.00 11.92; H13 13.97 12.20 12.30; H14 12.28 12.26 12.85; H15 12.67 12.77 11.22; O16 9.95 8.78 8.64; C17 8.78 8.36 8.41; C18 8.38 8.50 6.93; F19 8.42 9.78 6.56; F20 9.23 7.82 6.15; F21 7.14 8.04 6.68; C22 7.86 7.84 9.31; C23 8.13 7.68 10.68; C24 7.08 7.11 11.58; O25 9.22 8.01 11.23; H26 6.90 7.53 8.93; H27 7.48 6.23 12.09; H28 6.84 7.84 12.35; H29 6.17 6.83 11.04"}, {"state": "H₂O", "formula": "H₂O", "bonded_neighbours_Å": {"H1": "O2 0.96"}, "bader_charges_e": {"H1": 0.57, "O2": -1.14}}]}, "notes_on_the_results": {"doubts": ["In the surface with 2 tfac on its Mg atom and 2 H on its O atoms the ligands come within 2.7 Å of their periodic images, so its energy is that of a crowded layer."]}, "run_times": ["r²SCAN+rVV10 relaxation in our DFT code, with the learned potential PET-MAD choosing the steps, 13 runs (96 to 126 atoms): 30 to 271 s each on 16 vCPUs (AMD EPYC, Intel Xeon).", "r²SCAN+rVV10 single point in our DFT code, with a search for lower electronic states, 13 runs (96 to 126 atoms): 42 to 171 s each on 16 vCPUs (AMD EPYC, Intel Xeon).", "search for low forms with the learned potential PET-MAD and D3(BJ), 8 runs (97 to 126 atoms): 1,243 to 2,891 s each on 16 vCPUs (AMD EPYC, Intel Xeon).", "search for low forms with the learned potential PET-MAD and D3(BJ) (96 atoms): 1,757 s on 32 vCPUs (AMD EPYC).", "rev-vdW-DF2 single point in our DFT code, with a search for lower electronic states, 5 runs (96 to 126 atoms): 24 to 132 s each on 16 vCPUs (AMD EPYC, Intel Xeon, Intel Xeon Platinum 8259CL).", "RPBE single point in our DFT code, with a search for lower electronic states, 5 runs (96 to 126 atoms): 19 to 48 s each on 16 vCPUs (AMD EPYC, Intel Xeon).", "HSE06-D3(BJ) single point in our DFT code, with a search for lower electronic states, 2 runs (96 to 126 atoms): 13 to 18 s each on one H100.", "ωB97M-V single point in our DFT code, with a search for lower electronic states, 3 runs (96 to 97 atoms): 21 to 29 s each on one H200.", "HSE06-D3(BJ) single point in our DFT code, with a search for lower electronic states (111 atoms): 435 s on 16 vCPUs (Intel Xeon).", "ωB97M-V single point in our DFT code, with a search for lower electronic states (111 atoms): 1,063 s on 16 vCPUs (AMD EPYC).", "ωB97M-V single point in our DFT code, with a search for lower electronic states (126 atoms): 32 s on one H100.", "search for a molecule's low forms with the learned potential OrbMol-v2, 3 runs (3 to 29 atoms): 8 to 198 s each on 8 vCPUs (AMD EPYC).", "r²SCAN+rVV10 relaxation of a molecule in our DFT code, with the learned potential OrbMol-v2 choosing the steps, 3 runs (3 to 29 atoms): 14 to 47 s each on 16 vCPUs (AMD EPYC).", "r²SCAN+rVV10 single point of a molecule in our DFT code, with a search for lower electronic states, 2 runs (15 to 29 atoms): 43 to 65 s each on 16 vCPUs (AMD EPYC).", "rev-vdW-DF2 single point of a molecule in our DFT code, with a search for lower electronic states, 2 runs (15 to 29 atoms): 20 to 110 s each on 16 vCPUs (AMD EPYC, Intel Xeon).", "RPBE single point of a molecule in our DFT code, with a search for lower electronic states, 2 runs (15 to 29 atoms): 10 to 151 s each on 16 vCPUs (AMD EPYC, Intel Xeon).", "HSE06-D3(BJ) single point of a molecule in our DFT code, with a search for lower electronic states (15 atoms): 19 s on one H200.", "ωB97M-V single point of a molecule in our DFT code, with a search for lower electronic states (15 atoms): 22 s on one H200.", "HSE06-D3(BJ) single point in our DFT code, with a search for lower electronic states, 2 runs (97 atoms): 15 to 19 s each on one H200.", "HSE06-D3(BJ) single point of a molecule in our DFT code, with a search for lower electronic states (29 atoms): 280 s on 16 vCPUs (Intel Xeon).", "a run of our DFT code that needed more memory (29 atoms): 381 s on 16 vCPUs (Intel Xeon).", "ωB97M-V single point of a molecule in our DFT code, with a search for lower electronic states (29 atoms): 33 s on one H100.", "r²SCAN+rVV10 single point of a molecule in our DFT code, with a search for lower electronic states (3 atoms): 32 s on 8 vCPUs (AMD EPYC).", "rev-vdW-DF2 single point of a molecule in our DFT code, with a search for lower electronic states (3 atoms): 18 s on 8 vCPUs (AMD EPYC).", "RPBE single point of a molecule in our DFT code, with a search for lower electronic states (3 atoms): 11 s on 8 vCPUs (AMD EPYC).", "HSE06-D3(BJ) single point of a molecule in our DFT code, with a search for lower electronic states (3 atoms): 20 s on 8 vCPUs (AMD EPYC).", "ωB97M-V single point of a molecule in our DFT code, with a search for lower electronic states (3 atoms): 66 s on 8 vCPUs (AMD EPYC).", "r²SCAN+rVV10 single point of the bulk crystal in our DFT code, with a search for lower electronic states (2 atoms): 5 s on 16 vCPUs (AMD EPYC).", "rev-vdW-DF2 single point of the bulk crystal in our DFT code, with a search for lower electronic states (2 atoms): 4 s on 16 vCPUs (AMD EPYC).", "RPBE single point of the bulk crystal in our DFT code, with a search for lower electronic states (2 atoms): 4 s on 16 vCPUs (AMD EPYC).", "HSE06-D3(BJ) single point of the bulk crystal in our DFT code, with a search for lower electronic states (2 atoms): 14 s on one H200.", "ωB97M-V single point of the bulk crystal in our DFT code, with a search for lower electronic states (2 atoms): 16 s on one H100."]}